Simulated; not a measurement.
{"formula": "V6Cr2Al", "space_group": "C2/m", "property": "electric field gradients and quadrupole couplings", "method": {"name": "r²SCAN", "program": "dft", "known_error": "In our tests on 74 crystals, none a known magnet or with a U, 83 quadrupole couplings lay typically 10% from the measured ones, but small ones can be far off, and in four salts with nearly degenerate d orbitals Fe's Mössbauer splittings were mostly 1.6 to 3 times too large."}, "notes": ["The gradients are for atoms at rest. Vzz is the tensor's principal value of largest size. A coupling is the size of eQVzz/h, for the isotope's tabulated quadrupole moment Q (Stone, IAEA, INDC(NDS)-0833, 2021). A site's number counts its element's sites in the structure's order.", "The gradients are those of the magnetic state, whose order, uneven filling of the orbitals or slight distortion can give a site a gradient or an asymmetry that the structure's symmetry forbids. Where it makes a site's atoms differ, the largest is given. An NQR line leaves out the hyperfine field of that order, which would split it.", "The remaining notes are on the crystal's structure and ground state.", "r²SCAN puts the magnetic metals Cr, Fe and Co too low in energy beside many of their compounds, so one that has been made can seem unstable, most of all where that element is among its competing phases.", "r²SCAN can give a metal moments that are too large, or that the real one lacks, and can choose the wrong order."], "caution": "Some of these results are doubtful; see the notes after them.", "values": {"sites": {"V1": {"Vzz_1e21_V_per_m2": 1.1, "asymmetry": 0.19, "isotope": "51V", "quadrupole_coupling_size_MHz": 1.38, "highest_NQR_line_MHz": 0.295}, "V2": {"Vzz_1e21_V_per_m2": -2.57, "asymmetry": 0.1, "isotope": "51V", "quadrupole_coupling_size_MHz": 3.23, "highest_NQR_line_MHz": 0.692}, "V3": {"Vzz_1e21_V_per_m2": -1.24, "asymmetry": 0.49, "isotope": "51V", "quadrupole_coupling_size_MHz": 1.56, "highest_NQR_line_MHz": 0.326}, "Cr": {"Vzz_1e21_V_per_m2": 2.56, "asymmetry": 0.78, "isotope": "53Cr", "quadrupole_coupling_size_MHz": 9.3, "highest_NQR_line_MHz": 5.1}, "Al": {"Vzz_1e21_V_per_m2": 0.48, "asymmetry": 0.08, "Vzz_axis": "at 60° to its shortest bond (to V)", "isotope": "27Al", "quadrupole_coupling_size_MHz": 1.69, "highest_NQR_line_MHz": 0.505}}}, "structure": {"cell": {"a": 12.33, "b": 4.213, "c": 4.952, "beta": 110.94}, "sites": [["V", "4i", 0.2247, 0, 0.104], ["V", "4i", 0.3367, 0, 0.6715], ["V", "4i", 0.4396, 0, 0.2333], ["Cr", "4i", 0.1138, 0, 0.5662], ["Al", "2a", 0, 0, 0]], "relaxed_in": "r²SCAN", "starting_structure": "a calculated one from the Alexandria database"}, "ground_state": {"method": "r²SCAN", "program": "dft", "energy_above_hull_meV_per_atom": 98, "magnetic_order": "antiferromagnetic"}, "notes_on_the_results": {"notes": ["By Löwdin's projections, Al's p orbital along the axis of Vzz holds 0.94 electrons, and the two across it 0.94 each on average. These counts move charge from anions to cations, so they compare only between sites with like neighbours, and to about 0.03 electron. In our tests an imbalance of under 0.2 electron followed the gradient poorly.", "At V1, V2, V3 and Cr, a coarser mesh of k-points may change the gradient by up to a quarter, or by 0.04 × 10²¹ V/m² where it is small."]}, "run_times": {"this_property": ["r²SCAN single point with electric field gradients, 2 runs (18 atoms, spin-polarised): 1.8 min (792 k-points) and 2.5 min (360 k-points) on 16 vCPUs.", "r²SCAN single point (18 atoms, 400 k-points, spin-polarised): 91 s on 16 vCPUs (AMD EPYC).", "Together these used 93 vCPU-minutes."]}}